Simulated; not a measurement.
{"formula": "C14H14F2N2NiO10S2", "space_group": "P-1", "property": "relaxed structure and formation energy", "method": {"name": "r²SCAN+rVV10", "program": "dft", "known_error": "On molecular and organic crystals with hydrogen in our tests, none with a Hubbard U, it put 14 formation energies 0.1 eV per atom below their measured enthalpies, and made volumes 5% too small, on average. Its competing phases and elements may have used any of our builds. Put on one zero, their energies agreed within 0.13 meV per atom in nine of ten, but about one magnetic run in fifty ended in another state."}, "notes": ["The hull is built from a list of measured and predicted phases of these elements, in the same method. Most of those were relaxed by a learned potential and then loosely by DFT, which in a few left the potential's cell as it was.", "In our tests the cohesive energies of 22 transition metals missed by 0.4 eV per atom on average, and a compound carries its elements' errors in proportion.", "The formation energy leaves out zero-point energy, which matters with so much hydrogen.", "The cohesive energy is relative to free atoms, and not to free molecules.", "An organic compound can lie far above the hull and still keep, since its bonds change only over high barriers.", "The groups are judged by their atoms' distances, and leave out bonds to metals.", "A label such as H1 counts that element's sites, in the structure's order.", "Our list of phases has no other structure of this formula, so none was compared.", "Without a U, the gap in r²SCAN+rVV10 of a compound with moments on an open d shell can be several times too narrow.", "r²SCAN+rVV10 can choose the wrong magnetic order, or give one to a crystal that really has none."], "caution": "Some of these results are doubtful; see the notes after them.", "values": {"formation_energy_eV_per_atom": -0.593, "energy_above_hull_meV_per_atom": 237, "cohesive_energy_eV_per_atom": 4.85, "band_gap_eV": 2.93, "gap_is_direct": false, "least_direct_gap_eV": 2.99, "density_g_per_cm3": 2.04, "volume_Å3_per_atom": 9.59, "magnetic_order": "ferromagnetic", "kind_of_order_is_decided_in_this_method": false, "net_moment_μB_per_formula_unit": 2.0, "covalent_groups_of_non_metals_per_formula_unit": {"C7H3FNO3S": 2, "H2O": 4}, "dimensions_of_bonding": 0, "is_polar": false, "nearest_neighbours_Å": {"H–O": 0.97, "H–C": 1.08, "C–O": 1.23, "C–F": 1.35, "N–C": 1.36, "C–C": 1.38, "O–S": 1.45, "Ni–O": 2.04}, "neighbours": {"N": "1 C at 1.36 Å, 1 S at 1.63 Å (C–N–S 112°) and 1 Ni at 2.06 Å", "H1, H2 and H7": "1 C at 1.08 Å", "H3, H4 and H5": "1 O at 0.97 to 0.98 Å, facing 1 O at 1.86 to 1.94 Å (O–H···O 146 to 159°)", "H6": "1 O at 0.97 Å, facing 1 O at 2.34 Å (O–H···O 137°)", "Ni": "4 O (2 at 2.04 and 2 at 2.11 Å) and 2 N at 2.06 Å [NiO₄N₂ octahedron, angles 87 to 93°]", "C1, C2 and C7": "1 H at 1.08 Å and 2 C at 1.38 to 1.39 Å (C–C–C 116 to 119°)", "C3": "1 O at 1.23 Å, 1 N at 1.36 Å and 1 C at 1.49 Å", "C4": "1 F at 1.35 Å and 2 C at 1.38 and 1.39 Å", "C5": "2 C at 1.38 and 1.39 Å (122° apart) and 1 S at 1.76 Å", "C6": "3 C (1 at 1.38, 1 at 1.39 and 1 at 1.49 Å)", "O1": "1 C at 1.23 Å", "O2 and O3": "2 H at 0.97 to 0.98 Å (105 to 107° apart) and 1 Ni at 2.04 to 2.11 Å", "O4 and O5": "1 S at 1.45 to 1.46 Å", "S": "2 O at 1.45 and 1.46 Å (114° apart), 1 N at 1.63 Å and 1 C at 1.76 Å", "F": "1 C at 1.35 Å"}, "lowest_mixture_of_other_formulas": [{"formula": "NH4HCO3", "space_group": "Pccn", "share_of_atoms": 0.37, "formation_energy_eV_per_atom": -0.965, "structure_is_from": "the Materials Project"}, {"formula": "C", "share_of_atoms": 0.233}, {"formula": "(H3O)F", "space_group": "Pnma", "share_of_atoms": 0.148, "formation_energy_eV_per_atom": -1.363, "structure_is_from": "the Materials Project"}, {"formula": "CO2", "space_group": "Pa-3", "share_of_atoms": 0.122, "formation_energy_eV_per_atom": -1.384, "structure_is_from": "the Materials Project"}, {"formula": "NiS2", "space_group": "Pa-3", "share_of_atoms": 0.067, "formation_energy_eV_per_atom": -0.46, "structure_is_from": "the Materials Project"}, {"formula": "NH4HF2", "space_group": "Pmna", "share_of_atoms": 0.059, "formation_energy_eV_per_atom": -1.183, "structure_is_from": "the Materials Project"}], "energy_above_that_mixture_meV_per_atom": 237}, "measured": ["Measured at 150 K: a = 6.965 Å, b = 8.048 Å, c = 9.588 Å, α = 101.78°, β = 105.98° and γ = 110.97° (Peterson et al., Acta Crystallographica E, 2009; COD 2221357). The relaxed volume is 5.0% smaller. In the measured cell, the relaxed fractional coordinates put every atom but H within 0.13 Å of its measured place, and every H within 0.22 Å. A measured place of H is often rough, above all where it was found with X-rays, which hardly see H and put it too near the atom that it is bonded to.", "Measured: volume 10.09 Å³/atom (150 K, diffraction)."], "structure": {"cell": {"a": 6.914, "b": 7.791, "c": 9.463, "alpha": 100.35, "beta": 106.07, "gamma": 111.8}, "sites": [["N", "2i", 0.2582, 0.1403, 0.2137], ["H", "2i", 0.0181, 0.6056, 0.1828], ["H", "2i", 0.0556, 0.7133, 0.4612], ["H", "2i", 0.0783, 0.7621, 0.841], ["H", "2i", 0.2479, 0.818, 0.0095], ["H", "2i", 0.2653, 0.0945, 0.8465], ["H", "2i", 0.3339, 0.2795, 0.9785], ["H", "2i", 0.3077, 0.3322, 0.6691], ["Ni", "1a", 0, 0, 0], ["C", "2i", 0.1716, 0.6429, 0.2781], ["C", "2i", 0.1926, 0.7039, 0.4317], ["C", "2i", 0.2242, 0.1992, 0.3452], ["C", "2i", 0.3516, 0.6298, 0.2474], ["C", "2i", 0.3967, 0.7522, 0.5462], ["C", "2i", 0.4241, 0.2584, 0.4874], ["C", "2i", 0.4435, 0.3212, 0.6391], ["O", "2i", 0.0486, 0.2045, 0.3468], ["O", "2i", 0.0927, 0.7839, 0.9493], ["O", "2i", 0.2042, 0.1684, 0.8988], ["O", "2i", 0.3658, 0.668, 0.8021], ["O", "2i", 0.4788, 0.0074, 0.8131], ["S", "2i", 0.4833, 0.8248, 0.7498], ["F", "2i", 0.3288, 0.5698, 0.0985]], "relaxed_in": "r²SCAN+rVV10", "before_relaxation": {"source": "a measured one from the Crystallography Open Database", "space_group": "P-1", "cell": {"a": 6.965, "b": 8.048, "c": 9.588, "alpha": 101.78, "beta": 105.98, "gamma": 110.97}, "sites": [["N", "2i", 0.258, 0.1395, 0.2165], ["H", "2i", 0.0387, 0.609, 0.1959], ["H", "2i", 0.0768, 0.7132, 0.4562], ["H", "2i", 0.088, 0.758, 0.863], ["H", "2i", 0.216, 0.815, 0.01], ["H", "2i", 0.246, 0.104, 0.854], ["H", "2i", 0.31, 0.251, 0.965], ["H", "2i", 0.3276, 0.3379, 0.667], ["Ni", "1a", 0, 0, 0], ["C", "2i", 0.1737, 0.6414, 0.2777], ["C", "2i", 0.1957, 0.7036, 0.4305], ["C", "2i", 0.2248, 0.2003, 0.3477], ["C", "2i", 0.3518, 0.6274, 0.2469], ["C", "2i", 0.3987, 0.7507, 0.5434], ["C", "2i", 0.4251, 0.2623, 0.4902], ["C", "2i", 0.4458, 0.3264, 0.6416], ["O", "2i", 0.051, 0.2046, 0.3495], ["O", "2i", 0.0953, 0.7897, 0.9508], ["O", "2i", 0.2012, 0.1602, 0.9016], ["O", "2i", 0.3698, 0.6831, 0.7983], ["O", "2i", 0.4812, 0.0082, 0.805], ["S", "2i", 0.4866, 0.8296, 0.7458], ["F", "2i", 0.3272, 0.5673, 0.0975]]}}, "notes_on_the_results": {"notes": ["DFT reaches this structure both by itself and after a learned potential has taken the relaxation's first steps. No distortion of lower symmetry was looked for, except any that an order of spins or orbitals brings, so the crystal may be unstable against one.", "The lowest orders that were compared lie within 1 meV per magnetic atom of each other, so in this method the crystal would order only below about 10 K, if at all, unless other pairs of spins couple more strongly.", "Its volume ends 5% smaller than in the measured structure from which it began. The calculation leaves out thermal and zero-point expansion.", "Through its 2 N and 4 O, Ni shares corners with 2 S. Through its 1 N and 2 O, S shares a corner with 1 Ni. That count leaves out C and F.", "The strongest bonds, judged by their lengths, form separate NiC₁₄O₁₀N₂H₁₄S₂F₂ groups, and the shortest contact between those is H–O at 1.91 Å. Between atoms other than H it is O–O at 2.84 Å.", "The formation energy is relative to N₂ molecules, H₂ molecules, ferromagnetic fcc Ni, graphite, O₂ molecules, orthorhombic S₈ and F₂ molecules.", "The magnetic order is undecided, since the lowest states are too close to rank with confidence.", "The band gap runs from the top of the valence bands at the zone-boundary point k = (0, 0, 0.5) in the minority spin to the bottom of the conduction bands at Γ in the other. The least direct gap within one spin lies at Γ. Here k is in the reciprocal axes of the conventional cell."]}, "run_times": {"relaxation_and_ground_state": ["The learned potential PET-OMat, first guess at the structure, which DFT may not use (45 atoms): 24 s on 4 vCPUs (AMD EPYC).", "r²SCAN+rVV10 single point, 19 runs: from 6 s (45 atoms, 24 k-points, spin-polarised, light settings) to 48 s (45 atoms, 96 k-points) on 16 vCPUs, summing to 5.0 min.", "r²SCAN+rVV10 relaxation, 6 runs (spin-polarised): from 22 s (45 atoms, 96 k-points, 2 steps) to 95 s (45 atoms, 24 k-points, 17 steps) on 16 vCPUs, summing to 5.4 min.", "r²SCAN+rVV10 single point with band energies, 2 runs (45 atoms, 96 k-points, spin-polarised): 20 s (bands at 14 k-points) and 89 s (bands at 92 k-points) on 16 vCPUs.", "Together these used 3.3 vCPU-hours."]}}